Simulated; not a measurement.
{"formula": "YbAs", "space_group": "Fm-3m", "property": "the elastic constants, and the bulk, shear and Young's moduli, in a hybrid", "method": {"name": "small strains in a hybrid, starting from the crystal as relaxed in B3LYP", "program": "dft", "run_in": "B3LYP", "as_run": ["There are no reliable elastic constants in B3LYP. The stiffness against some strain depends too strongly on the k-mesh. With 432 k-points on the coarse mesh in place of 216, some strain costs next to nothing, or lowers the energy."], "in_general": "The crystal is strained slightly along each independent direction, in the hybrid that relaxed it and its own magnetic order. Each cell's atoms are relaxed on a coarse k-mesh, and r²SCAN's change of stress on a fine one corrects for that, except in a magnetic or correlated insulator, or where a strain nearly closes r²SCAN's gap. The moduli are Hill's means at 0 K. The DFT code relaxes the crystal and each strained cell's atoms, and gives the stresses. Our own scripts combine them and fit the constants."}, "caution": "Some of these results are doubtful; see the notes after them.", "structure": {"cell": {"a": 5.961}, "sites": [["Yb", "4a", 0, 0, 0], ["As", "4b", 0.5, 0.5, 0.5]], "relaxed_in": "B3LYP", "starting_structure": "a measured one from the Crystallography Open Database"}, "values": {"bulk_modulus_in_GPa": null, "shear_modulus_in_GPa": null, "Young's_modulus_in_GPa": null}, "notes_on_the_results": {"notes": ["There are no reliable elastic constants in B3LYP. The stiffness against some strain depends too strongly on the k-mesh. With 432 k-points on the coarse mesh in place of 216, some strain costs next to nothing, or lowers the energy.", "A linear fit to the stresses all the same gives, in GPa, C₁₁ = 109, C₁₂ = 17.5, C₄₄ = 5.3 (atoms relaxed under strains of about 2%, averaged over magnetic domains). Hill's mean of those gives a bulk modulus of 47.9 GPa and a shear modulus of 14.8 GPa. These numbers may be far off, and don't count as results."]}, "run_times": {"this_calculation": ["r²SCAN relaxation in a fixed cell for the elastic constants, 5 runs (4 atoms, 4,212 k-points, spin-polarised, 1 step): 68 s to 6.2 min each on 16 vCPUs (AMD EPYC), summing to 15 min.", "B3LYP relaxation in a fixed cell for the elastic constants, 10 runs (4 atoms, 216 k-points, spin-polarised, 1 step): 60 s to 3.7 min each on 16 vCPUs (AMD EPYC), summing to 19 min.", "r²SCAN single point for the elastic constants, 10 runs (4 atoms): from 7 s (216 k-points) to 57 s (4,212 k-points) on 4 vCPUs, summing to 2.7 min.", "r²SCAN single point for the elastic constants, 4 runs (4 atoms, 4,212 k-points): 21 to 58 s each on 16 vCPUs, summing to 2.5 min.", "B3LYP single point for the elastic constants, 4 runs (4 atoms, 432 k-points): 2.0 to 6.1 min each on 16 vCPUs, summing to 14 min.", "Together these used 14 vCPU-hours."]}}